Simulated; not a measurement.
{"formula": "Na2SrP2S6·8H2O", "space_group": "C2/c", "property": "one free layer's structure and bands, and the energy to peel it off the crystal", "method": {"name": "r²SCAN+rVV10, with HSE06 for the gap that is marked so", "program": "dft", "known_error": "In our tests its exfoliation energies lay within the wide scatter of measurements for three crystals and 35% under the one measurement for a fourth, the gaps of 11 monolayers were on average a fifth narrower than tunnelling spectra give on a substrate (which itself narrows them), and the ionisation energies of three dichalcogenides were within 0.15 eV of the usual values on a substrate, so that with the narrow gaps their affinities came out 0.4 to 0.6 eV too large, while wide-gap BN's ionisation energy was 1.5 eV too small. Those tests were all without HSE06."}, "notes": ["Energies are for each Å² that the layer has in the crystal.", "The layers touch through hydrogen atoms and may be held by hydrogen bonds, which hold none of the crystals in our tests.", "X lies along the layer's a, and Y along its b.", "The layer's values leave out spin–orbit coupling.", "The shortest contact between the crystal's layers is H–S.", "The layer was relaxed with about 14 Å of vacuum between its images, keeping its symmetry, and wasn't tested for distortions or unstable vibrations. Its cell is converged to about 0.3% by its stress, with any steps made between relaxations in fixed cells.", "The space group and the ground state are the bulk crystal's, as are the sizes of the errors in the later notes, though their warnings about the method hold for the layer too.", "The remaining notes are on the crystal's structure and ground state.", "The gap in r²SCAN+rVV10 is typically 20 to 30% too narrow, by our tests."], "caution": "Some of these results are doubtful; see the notes after them.", "values": {"exfoliation_energy_meV_per_Å2": 33.4, "exfoliation_energy_meV_per_atom": 68, "exfoliation_energy_without_relaxing_the_layer_meV_per_Å2": 48.6, "layer_band_gap_eV": 3.64, "layer_gap_is_direct": null, "layer_least_direct_gap_eV": 3.67, "layer_least_direct_gap_at": "Γ", "layer_band_gap_hse06_eV": 4.27, "layer_ionisation_energy_eV": 5.52, "layer_electron_affinity_eV": 1.87, "layer_magnetic_order": "none", "layer_thickness_between_outermost_nuclei_Å": 4.59, "layer_strain_when_freed_percent": {"least": -3.5, "greatest": -1.4}, "layer_spacing_in_the_crystal_Å": 6.07, "shortest_contact_between_layers_Å": 2.23}, "structure": {"free_layer": {"layer_group_in_its_standard_setting": "p2/b11", "cell": {"a": 8.944, "b": 15.218, "gamma": 90.0}, "columns": ["element", "x", "y", "height_Å"], "atoms": [["Na", 0.0, 0.0, 0.0], ["Na", 0.0, 0.5, 0.0], ["Na", 0.4406, 0.75, 0.0], ["Na", 0.5594, 0.25, 0.0], ["Sr", 0.0055, 0.25, 0.0], ["Sr", 0.9945, 0.75, 0.0], ["H", 0.043, 0.3893, -2.297], ["H", 0.957, 0.8893, -2.297], ["H", 0.0338, 0.6137, -2.265], ["H", 0.9662, 0.1137, -2.265], ["H", 0.2674, 0.7704, -2.215], ["H", 0.7326, 0.2704, -2.215], ["H", 0.2891, 0.2319, -1.979], ["H", 0.7109, 0.7319, -1.979], ["H", 0.239, 0.1372, -1.632], ["H", 0.761, 0.6372, -1.632], ["H", 0.1897, 0.6032, -1.555], ["H", 0.8103, 0.1032, -1.555], ["H", 0.1936, 0.3943, -1.504], ["H", 0.8064, 0.8943, -1.504], ["H", 0.2441, 0.8601, -1.5], ["H", 0.7559, 0.3601, -1.5], ["H", 0.2441, 0.6399, 1.5], ["H", 0.7559, 0.1399, 1.5], ["H", 0.1936, 0.1057, 1.504], ["H", 0.8064, 0.6057, 1.504], ["H", 0.1897, 0.8968, 1.555], ["H", 0.8103, 0.3968, 1.555], ["H", 0.239, 0.3628, 1.632], ["H", 0.761, 0.8628, 1.632], ["H", 0.2891, 0.2681, 1.979], ["H", 0.7109, 0.7681, 1.979], ["H", 0.2674, 0.7296, 2.215], ["H", 0.7326, 0.2296, 2.215], ["H", 0.0338, 0.8863, 2.265], ["H", 0.9662, 0.3863, 2.265], ["H", 0.043, 0.1107, 2.297], ["H", 0.957, 0.6107, 2.297], ["P", 0.4869, 0.9971, -1.132], ["P", 0.5131, 0.4971, -1.132], ["P", 0.4869, 0.5029, 1.132], ["P", 0.5131, 0.0029, 1.132], ["O", 0.205, 0.1989, -1.645], ["O", 0.795, 0.6989, -1.645], ["O", 0.2234, 0.796, -1.426], ["O", 0.7766, 0.296, -1.426], ["O", 0.0825, 0.3882, -1.401], ["O", 0.9175, 0.8882, -1.401], ["O", 0.0806, 0.6129, -1.397], ["O", 0.9194, 0.1129, -1.397], ["O", 0.0806, 0.8871, 1.397], ["O", 0.9194, 0.3871, 1.397], ["O", 0.0825, 0.1118, 1.401], ["O", 0.9175, 0.6118, 1.401], ["O", 0.2234, 0.704, 1.426], ["O", 0.7766, 0.204, 1.426], ["O", 0.205, 0.3011, 1.645], ["O", 0.795, 0.8011, 1.645], ["S", 0.4197, 0.607, -1.895], ["S", 0.5803, 0.107, -1.895], ["S", 0.4211, 0.3827, -1.748], ["S", 0.5789, 0.8827, -1.748], ["S", 0.2632, 0.9964, -1.513], ["S", 0.7368, 0.4964, -1.513], ["S", 0.2632, 0.5036, 1.513], ["S", 0.7368, 0.0036, 1.513], ["S", 0.4211, 0.1173, 1.748], ["S", 0.5789, 0.6173, 1.748], ["S", 0.4197, 0.893, 1.895], ["S", 0.5803, 0.393, 1.895]], "relaxed_in": "r²SCAN+rVV10"}, "bulk_crystal": {"cell": {"a": 14.652, "b": 9.267, "c": 14.115, "beta": 115.15}, "sites": [["Na", "4c", 0.25, 0.25, 0], ["Na", "4e", 0, 0.1785, 0.25], ["Sr", "4e", 0, 0.7444, 0.25], ["H", "8f", 0.0512, 0.0108, 0.9212], ["H", "8f", 0.042, 0.3117, 0.9801], ["H", "8f", 0.0654, 0.0259, 0.6249], ["H", "8f", 0.0892, 0.4417, 0.9501], ["H", "8f", 0.1408, 0.4469, 0.6944], ["H", "8f", 0.1488, 0.4867, 0.2959], ["H", "8f", 0.2043, 0.069, 0.8291], ["H", "8f", 0.2227, 0.2146, 0.7841], ["P", "8f", 0.201, 0.2371, 0.5431], ["O", "8f", 0.0088, 0.0303, 0.6444], ["O", "8f", 0.0865, 0.3352, 0.9463], ["O", "8f", 0.0991, 0.4733, 0.7303], ["O", "8f", 0.1894, 0.1729, 0.8253], ["S", "8f", 0.0679, 0.3274, 0.4497], ["S", "8f", 0.1891, 0.0221, 0.5647], ["S", "8f", 0.2214, 0.1636, 0.3168]], "relaxed_in": "r²SCAN+rVV10", "starting_structure": "a measured one from the Crystallography Open Database"}}, "ground_state": {"method": "r²SCAN+rVV10", "program": "dft", "energy_above_hull_meV_per_atom": 15, "magnetic_order": "none"}, "notes_on_the_results": {"notes": ["The layer changes its shape when it's freed, with atoms moving by up to 1.0 Å.", "In the search for a better stacking of the layers, at least one stacking formed or broke a bond as its atoms relaxed, and is counted as it was before that.", "The layer's gap comes out indirect, with its valence top at X and its conduction bottom at Γ, but by under 0.1 eV, too little for the method to settle.", "In HSE06, by the DFT code, at the same positions and without spin–orbit coupling, the layer's gap is 4.27 eV, direct or nearly so. The crystal's gap in HSE06 is 4.52 eV."]}, "run_times": {"this_property": ["r²SCAN+rVV10 single point, 16 runs (70 atoms): from 15 s to 36 s (both of those: 30 k-points) on 16 vCPUs (AMD EPYC), summing to 6.3 min.", "r²SCAN+rVV10 relaxation in a fixed cell, 10 runs (70 atoms): from 32 s (6 k-points, cell with vacuum, 8 steps) to 94 s (30 k-points, 14 steps) on 16 vCPUs (AMD EPYC), summing to 9.2 min.", "r²SCAN+rVV10 single point with band energies, 2 runs (70 atoms, 6 k-points, cell with vacuum): 57 s (bands at 20 k-points) and 1.8 min (bands at 41 k-points) on 16 vCPUs (AMD EPYC).", "HSE06 single point with band energies, 2 runs (70 atoms, bands at 2 k-points): 31 s (9 k-points) and 44 s (2 k-points, cell with vacuum) on 32 vCPUs (AMD EPYC).", "Together these used 5.5 vCPU-hours."]}}